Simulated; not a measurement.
{"formula": "Cs2Se", "space_group": "Pnma", "property": "lattice thermal conductivity", "of": {"temperature_K": 600}, "method": {"name": "the phonons' Boltzmann equation with three-phonon, four-phonon and isotope scattering, and wave-like tunnelling between branches, on forces from r²SCAN+rVV10", "program": "The DFT code, phono3py 4.13 and FourPhonon 1.3, with our own scripts for the force constants", "known_error": "In our tests near 300 K, some in PBEsol, crystals that were too anharmonic for this method or had imaginary modes came out at 0.3 to 4 times the measured value."}, "notes": ["An element's sites are numbered in the order in which the structure lists them.", "Wavevectors q are in the reciprocal axes of the conventional cell.", "The remaining notes are on the crystal's structure and ground state.", "The gap in r²SCAN+rVV10 is typically 20 to 30% too narrow, by our tests."], "caution": "Some of these results are doubtful; see the notes after them.", "values": {"conductivity_W_per_m_K": null}, "structure": {"cell": {"a": 8.61, "b": 5.528, "c": 10.777}, "sites": [["Cs", "4c", 0.0292, 0.25, 0.1806], ["Cs", "4c", 0.1535, 0.25, 0.5729], ["Se", "4c", 0.2411, 0.25, 0.8893]], "relaxed_in": "r²SCAN+rVV10", "starting_structure": "a calculated one from the Materials Project"}, "ground_state": {"method": "r²SCAN+rVV10", "program": "dft", "energy_above_hull_meV_per_atom": 0, "magnetic_order": "none"}, "notes_on_the_results": {"notes": ["The conductivity isn't settled, since in displacements as large as thermal motion's at 600 K the cubic forces are 39.6% of the harmonic ones, and we trust force constants of the lattice at rest only up to 30%. The fitted force constants give no imaginary phonon.", "Its phonons' widths are on average 16.6% of their frequencies, counting none as over 100%, where we trust this perturbation theory only up to 8%. The solution itself came to 0.26 W/(m K), as a mean over directions. That and the figures below may be far off, and count as no values. In our tests, crystals that were too anharmonic mostly came out at 0.4 to 0.9 times their measured conductivities, but CuI at 4 times. The force constants were fitted to the forces in 118 randomly displaced supercells, with Born charges found by perturbation theory with r²SCAN.", "By direction, the solution came to 0.24 W/(m K) along a, 0.25 along b and 0.29 along c.", "The heat capacity is 0.97 MJ/(m³ K). In displacements as large as classical thermal motion's, the cubic forces are 40% of the harmonic ones. The strongest bonds set that figure, which says little of a loosely held atom. Over all the modes, most of which carry little heat, the phonons' widths are on average 16.6% of their frequencies. Four-phonon collisions make 29% of the scattering of those that carry the heat.", "Half of the heat is carried by phonons below 22 cm⁻¹, and nine tenths below 70, in a spectrum that reaches 140. Half is carried by free paths of over 2.1 nm, in modes that hold 2.3% of the heat capacity. Half is carried by phonons that are faster than 1.1 km/s, and half by those that live longer than 1.8 ps. These medians follow whichever modes still carry the heat, so more scattering can raise them.", "By frequency, in steps of 20 cm⁻¹ from zero, the shares of the heat are 46, 28, 10, 9, 2 and 4%, with 2% above 120. By branch, counted from the lowest at each wavevector, the first 6 carry 20, 17, 23, 5, 5 and 2%, and the other 30 together 28%.", "These are the 8 modes with the largest shares of the heat on this mesh of 637 wavevectors, each with its number of equivalent wavevectors, its frequency, speed and lifetime, and their joint share: branch 3 at q = (0, 0, 1/7), ×2, 11 cm⁻¹, 2.4 km/s, 17 ps, 3.1%; branch 3 at q = (1/7, 0, 1/7), ×4, 15 cm⁻¹, 2.2 km/s, 7.6 ps, 2.5%; branch 3 at q = (0, 1/13, 0), ×2, 11 cm⁻¹, 2.3 km/s, 12 ps, 2.1%; branch 3 at q = (1/7, 0, 0), ×2, 9 cm⁻¹, 1.7 km/s, 16 ps, 1.9%; branch 3 at q = (1/7, 1/13, 1/7), ×8, 19 cm⁻¹, 2.2 km/s, 3.2 ps, 1.7%; branch 2 at q = (0, 0, 1/7), ×2, 5 cm⁻¹, 1.2 km/s, 31 ps, 1.5%; branch 3 at q = (0, 1/13, 1/7), ×4, 15 cm⁻¹, 2.3 km/s, 4.9 ps, 1.5%; branch 1 at q = (1/7, 0, 0), ×2, 7 cm⁻¹, 1.2 km/s, 23 ps, 1.4%. The modes nearest Γ also stand for the longer waves that the mesh misses, so their shares, and those of the lowest frequencies, depend on the mesh. The four-phonon rates are sampled at random, so the lifetime and share of a mode that is scattered mostly that way can be far off.", "It would be 22% higher without four-phonon scattering, the same with one isotope of each element, and the same by relaxation times, which treat every collision as resisting the flow. Tunnelling between modes gives 49% of it, or 0.13 W/(m K), which is left out of the shares of the heat above. Our own correction for the longest sound waves, which phono3py's mesh samples poorly, gives 5% of the conductivity. In grains of 100 nm, whose walls scatter every phonon, it is 0.25 W/(m K), or 96% as much. That includes 0.13 W/(m K) of tunnelling, which was calculated again with the walls' scattering added to the modes' widths. Of the heat in those grains, tunnelling aside, half is carried below 23 cm⁻¹ and nine tenths below 71, and the lowest three branches carry 57%. With tunnelling, the conductivity within such a grain is 0.23 W/(m K) along a, 0.24 along b and 0.27 along c. Tunnelling isn't calculated again for the mean values without four-phonon scattering and with one isotope of each element, but is held at 0.13 W/(m K).", "By the fitted force constants, the lowest optical mode at Γ is 27 cm⁻¹, moving the atoms mostly along b, with 76% of its kinetic energy on Cs (44% on Cs1 and 32% on Cs2) and 24% on Se; and the lowest mode of the waves that double the cell, at q = (0, 0, 1/2), is 17 cm⁻¹, moving the atoms mostly along b, with 78% of its kinetic energy on Cs (41% on Cs1 and 36% on Cs2) and 22% on Se. Under 40 cm⁻¹ the fit can be off by tens of cm⁻¹, and can hide a weak instability. A mode can be low because its atoms are heavy, so these shares needn't show which atom is held most loosely.", "At 600 K its phonons are strongly damped. Heat then also shifts their frequencies, which is left out, and can change the value by a third or more.", "A separate calculation of its harmonic spectrum, by frozen waves, found no imaginary mode at its own wavevectors."]}, "run_times": {"this_property": ["Drawing of randomly displaced supercells: 1 s on 4 vCPUs (AMD EPYC).", "r²SCAN+rVV10 single point, 122 runs: from 6 s (36 atoms, 4 k-points) to 38 s (60 atoms, 9 k-points) on 16 vCPUs, summing to 38 min.", "r²SCAN DFPT permittivity and Born charges with their ground state (12 atoms, 36 k-points, further k-points of its own for the field's response): 1.9 min on 4 vCPUs (Intel Xeon Platinum 8488C).", "phono3py and FourPhonon, phonon Boltzmann transport with three-phonon scattering and randomly sampled four-phonon processes, after a fit of force constants to given forces (12 atoms, 637 three-phonon q-points): 2.1 min on 16 vCPUs (AMD EPYC).", "Together these used 11 vCPU-hours."]}}